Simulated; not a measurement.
{"series": "As in place of P at the dislocations of AlP", "what_changes": "the dislocation", "about": "These values are gathered from the members' own records, and the series may have further members that aren't given here. A pair of members is compared in the methods that have both. The methods disagree on it if two put it in opposite orders, each by more than any stated margin, and it's otherwise too close to tell if one is within that margin. Signs are counted likewise. A percentage is null where the mean size is within the margin. Agreement between methods doesn't show that they're right.", "quantities": [{"quantity": "the binding energy at the best place found, with the Fermi level at mid-gap unless a note says otherwise, in eV (positive for attraction)", "methods_and_checks": ["Plane-wave PAW DFT, on periodic arrays of dislocations 1 to 4 nm apart. r²SCAN relaxed the structures, and the other methods are single points. This kind of calculation missed its small check against measurements. In Si, r²SCAN binds neutral O 44% and neutral B 90% more strongly than measured, and neutral Au 53% more weakly, though measurements average over sites. A weaker check of sites, mostly against images of nitride alloys, passed with 9 of 10: in eight cases in GaN, AlN and diamond (four from one experiment) r²SCAN puts the solute on the observed side of the core, as its size alone would, and in GaN it picks the dislocation that gathers more Al, but not the one that gathers more Mg. Binding energies in other hosts, and the charge levels, are unchecked."], "members": [{"member": "30° Shockley partial (Al core)", "note": "Its charge is +1 at the core and 0 in the perfect crystal. Its Fermi level is 55% of the way up the gap. In HSE06 the clean cell would itself take up charge at that Fermi level, so the neutral line isn't the true reference there. Its record lists other doubts."}, {"member": "30° Shockley partial (P core)", "note": "In r²SCAN the clean cell would itself take up charge at that Fermi level, so the neutral line isn't the true reference there.", "r²SCAN": 0.1, "HSE06": 0.1, "dielectric-dependent r²SCAN hybrid": 0.1}]}]}